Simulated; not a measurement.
{"formula": "HfTa(PO4)3", "space_group": "R3c", "property": "relaxed structure and formation energy", "method": {"name": "r²SCAN", "program": "dft", "known_error": "On oxides and halides in our tests, it missed measured formation enthalpies by 0.07 eV per atom and volumes by 1% on average. Its competing phases and elements may have used any of our builds. Put on one zero, their energies agreed within 0.13 meV per atom in nine of ten, but about one magnetic run in fifty ended in another state."}, "notes": ["A learned potential took the relaxation's first steps, and DFT finished it. No distortion of lower symmetry was looked for, except any that an order of spins or orbitals brings, so the crystal may be unstable against one.", "The values with spin–orbit coupling rest on a further run, with no atom moved. All the others leave it out.", "The hull is built from a list of measured and predicted phases of these elements, in the same method. Most of those were relaxed by a learned potential and then loosely by DFT, which in a few left the potential's cell as it was.", "In our tests the cohesive energies of 22 transition metals missed by 0.4 eV per atom on average, and a compound carries its elements' errors in proportion.", "A label such as O1 counts that element's sites, in the structure's order.", "The formation energy is relative to hcp Hf, bcc Ta, black P (measured enthalpies usually start from red P or else from white P, which lies higher) and O₂ molecules.", "Our list of phases has no other structure of this formula, so none was compared.", "The relaxed crystal is itself among the listed phases, one from the Materials Project.", "In a wide-gap oxide of Ti, V, Nb, Ta, Mo or W, the gap in r²SCAN is typically 0 to 15% below the measured edge of absorption, by our tests."], "structure": {"cell": {"a": 8.774, "c": 22.51}, "sites": [["Hf", "6a", 0, 0, -0.0016], ["Ta", "6a", 0, 0, 0.215], ["P", "18b", 0.0564, 0.3805, 0.2745], ["O", "18b", 0.0225, 0.1966, 0.5534], ["O", "18b", 0.0445, 0.1999, 0.2649], ["O", "18b", 0.1447, 0.4601, 0.618], ["O", "18b", 0.1742, 0.4663, 0.3296]], "relaxed_in": "r²SCAN", "before_relaxation": {"source": "a calculated one from the Materials Project", "space_group": "R3c", "cell": {"a": 8.844, "c": 22.72}, "sites": [["Hf", "6a", 0, 0, 0], ["Ta", "6a", 0, 0, 0.2149], ["P", "18b", 0.0524, 0.3813, 0.2745], ["O", "18b", 0.0246, 0.1981, 0.5537], ["O", "18b", 0.0362, 0.1985, 0.2644], ["O", "18b", 0.151, 0.4629, 0.6181], ["O", "18b", 0.1698, 0.4684, 0.3295]]}}, "values": {"formation_energy_eV_per_atom": -2.866, "energy_above_hull_meV_per_atom": 0, "cohesive_energy_eV_per_atom": 6.31, "band_gap_eV": 4.38, "gap_is_direct": true, "least_direct_gap_eV": 4.38, "density_g_per_cm3": 4.28, "volume_Å3_per_atom": 14.71, "magnetic_order": "none", "formation_energy_with_spin_orbit_eV_per_atom": -2.864, "band_gap_with_spin_orbit_eV": 4.28, "least_direct_gap_with_spin_orbit_eV": 4.28, "dimensions_of_bonding": 3, "is_polar": true, "nearest_neighbours_Å": {"P–O": 1.51, "Ta–O": 1.95, "Hf–O": 2.04}, "neighbours": {"Hf": "6 O (3 at 2.04 and 3 at 2.05 Å) [HfO₆ octahedron, angles 87 to 95°]", "Ta": "6 O (3 at 1.95 and 3 at 1.99 Å) [TaO₆ octahedron]", "P": "4 O (2 at 1.51 and 2 at 1.55 Å)", "O1 and O3": "1 P at 1.51 Å and 1 Hf at 2.04 to 2.05 Å (P–O–Hf 157°)", "O2 and O4": "1 P at 1.55 Å and 1 Ta at 1.95 to 1.99 Å (P–O–Ta 152 to 155°)"}, "lowest_mixture_of_other_formulas": [{"formula": "HfP2O7", "space_group": "P2_1/c", "share_of_atoms": 0.588, "formation_energy_eV_per_atom": -2.886, "structure_is_from": "the Materials Project"}, {"formula": "TaO(PO4)", "space_group": "Pnma", "share_of_atoms": 0.412, "formation_energy_eV_per_atom": -2.812, "structure_is_from": "the Materials Project"}], "energy_above_that_mixture_meV_per_atom": -10}, "notes_on_the_results": {"notes": ["Through its 6 O, Hf shares corners with 6 P. Through its 6 O, Ta shares corners with 6 P. Through its 4 O, P shares corners with 2 Hf and 2 Ta.", "No moments survive from a start with parallel spins.", "The band gap is direct, at the zone-boundary point k = (0, 0.5, 1). The valence bands are as high at a point near k = (0, 0.3, 0.6), to within 0.01 eV. Here k is in the reciprocal axes of the conventional cell."]}, "run_times": {"relaxation_and_ground_state": ["The learned potential PET-MAD, first guess at the structure, which DFT may not use (34 atoms): 23 s on 4 vCPUs (AMD EPYC).", "r²SCAN single point, 2 runs (34 atoms): 18 s (16 k-points) and 25 s (25 k-points, spin-polarised) on 4 vCPUs (AMD EPYC).", "r²SCAN single point (34 atoms, 108 k-points): 16 s on 16 vCPUs (AMD EPYC).", "r²SCAN relaxation (34 atoms, 25 k-points, 6 steps): 15 s on 16 vCPUs (AMD EPYC).", "r²SCAN single point with band energies, 3 runs (34 atoms, 25 k-points): from 14 s (bands at 18 k-points) to 26 s (bands at 36 k-points) on 16 vCPUs (AMD EPYC), summing to 55 s.", "r²SCAN+SOC single point with band energies (34 atoms, 16 k-points, bands at 10 k-points): 39 s on 16 vCPUs (AMD EPYC).", "Together these used 38 vCPU-minutes."]}}